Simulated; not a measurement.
{"material": "amorphous Ta₀.₉Sc₀.₁O₂.₄ on Ga₂AsP", "family": "amorphous insulators on silicon, germanium and other cubic channels", "design": {"channel": "Ga2AsP", "host": "Ta", "guest": "Sc", "share": 0.1, "nitrogen": 0}, "what": "band alignment of amorphous Ta₀.₉Sc₀.₁O₂.₄ and Ga₂AsP(001), as the mean of 10 stacks", "method": "A stack is periodic, with two abrupt interfaces on Ga₂AsP(001), and has no native oxide, interlayer, hydrogen or fixed charge. Both of the channel's faces end in Ga. The insulator has just enough extra anions to take the electrons of the faces' cut bonds. The channel is an unstrained, ordered cell of eight atoms, and not a random alloy. The insulator was melted and quenched between the faces by the learned potential PET-MAD, with every mass set to 25 u, under restraints that keep the channel whole, its back bonds free of anions, the anions apart and the film unpolarised. Then r²SCAN relaxed it for up to about eight steps at one k-point, with the channel's inner planes held, and lined up the two sides by the potentials at their atoms. The insulator's edges are medians over 6 cells of the glass alone, which PET-MAD quenched and r²SCAN relaxed. They are from PBE0 with 1/ε∞ of exact exchange, in one snapshot of PET-MAD's zero-point and 300 K vibrations. The channel's edges are HSE06's at r²SCAN's lattice, with the valence edge raised as spin–orbit coupling raises r²SCAN's. The code is our DFT code, but for the channel's lattice and spin–orbit shift and the glass's ε∞, which are VASP's. The optical permittivity is from r²SCAN in VASP.", "check_against_measurements": {"summary": "This method failed its check, against internal photoemission from one group on 12 channels and photoemission from seven groups on silicon. Between channels, a change in the insulator's conduction edge over the channel's valence edge was 0.68 eV off (root mean square), where 0.5 was allowed and predicting no change gives 0.70. A change of insulator was 0.69 eV off for electrons, against 0.64, and 0.87 for holes, against 0.92. Without silica, both were about twice as far off as predicting no change. Against internal photoemission, the conduction edges of insulators other than silica lay 0.5 eV too low on silicon, on average, and 0.5 eV too high on germanium. Barriers for holes were 0.7 eV too high on average, and Al₂O₃'s and HfO₂'s on silicon 0.9 to 2.3 eV too high. Nine of the alloy channels weren't compared, SiGe among them. The channel's gap, which the barrier for electrons subtracts, is unchecked, as are the density, the permittivity and the bonds.", "properties": {}}, "caveats": ["The potential feels no long-range field, and it sets where the ions near the interface end up, and so the interface's dipole. Melting eight pairs again in r²SCAN moved their mean barriers by up to 0.7 eV, and the standard errors leave that out.", "A stack has a gap if r²SCAN gives it over 0.3 eV at its one k-point. The others are averaged in, and the mean is unsound if they are the majority.", "By our own rule, a cell is partly crystallised if its cations' strongest Bragg peak is over half a perfect crystal's. Glassy ones have 0.15 to 0.4 of it, and some lie between.", "The hybrid's gaps of these glasses can miss those of real films by about 2 eV either way. Silica's is 9.9 eV against a measured 8.9 (Afanas'ev and Stesmans, 2000)."], "percent_of_stacks_with_a_gap": 100.0, "channel_gap_ev": 1.815, "values": {"electron_barrier_ev": 0.816, "hole_barrier_ev": 2.943, "insulator_gap_ev": 5.574, "density_g_cm3": 6.589, "optical_permittivity": 3.896}, "standard_errors_of_sampling": {"electron_barrier_ev": 0.102, "hole_barrier_ev": 0.099, "insulator_gap_ev": 0.11, "density_g_cm3": 0.109, "optical_permittivity": 0.059}, "standard_deviation_between_stacks_ev": 0.249, "with_the_glass_edges_from": {"r2scan": {"electron_barrier_ev": 0.178, "hole_barrier_ev": 1.994}, "hse06": {"electron_barrier_ev": 0.564, "hole_barrier_ev": 2.659}, "dielectric_dependent_pbe0_at_rest": {"electron_barrier_ev": 0.952, "hole_barrier_ev": 3.065}}, "partly_crystallised_but_counted_with_the_rest": {"stacks": "0 of 10", "cells_of_the_glass": "0 of 6"}, "definitions": "The barrier for holes is the channel's valence edge less the insulator's, and that for electrons is the insulator's conduction edge less the channel's. By our own rule, the glass's valence edge passes over one filled level for every 20 anions, which in oxides usually puts it 0.2 to 0.7 eV under the highest, and with nitrogen can put it further. Its conduction edge passes over up to as many empty levels that are spread over fewer than ten atoms.", "run_times": ["r²SCAN and HSE06 on the channel's crystal in our DFT code (8 atoms): 49 s on 16 vCPUs (AMD EPYC).", "melt, quench and vibrations of the glass with PET-MAD, 6 runs (102 atoms): 1,667 to 2,326 s each on 4 vCPUs (AMD EPYC).", "r²SCAN relaxation of the glass in our DFT code, 6 runs (102 atoms): 134 to 610 s each on 16 vCPUs (AMD EPYC, Intel Xeon).", "levels of the glass in our DFT code, once with HSE06 and twice with dielectric-dependent PBE0, 6 runs (102 atoms): 219 to 523 s each on 16 vCPUs (AMD EPYC, Intel Xeon).", "melt and quench of the insulator on the channel with PET-MAD, 10 runs (222 atoms): 832 to 2,370 s each on 16 vCPUs (AMD EPYC).", "r²SCAN relaxation of the stack in our DFT code, 10 runs (222 atoms): 191 to 592 s each on 16 vCPUs (AMD EPYC, Intel Xeon)."]}